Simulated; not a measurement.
{"formula": "Na2Cr2AsS6", "space_group": "C2/m", "property": "refractive index and optical absorption", "method": {"name": "r²SCAN by independent particles, moved to HSE06's gap, without excitons, local fields, phonons or spin–orbit coupling", "program": "dft", "known_error": "We have no test on magnets, and in our tests on 54 other crystals with direct gaps over 1.2 eV, it missed the refractive index measured below the gap by 3% on average."}, "notes": ["In a magnet one shift for all transitions is crude, and those within an ion's own shell, which colour many such crystals, are missing.", "HSE06 can open a false gap in a magnetic chalcogenide, pnictide or intermetallic compound of V, Cr, Fe, Co or Ni that is really a metal, or make a real gap far too wide: in one of our tests three times the measured one.", "The onsets share the error of HSE06's gap. In our tests on 44 magnetic insulators of 3d metals, HSE06 missed the measured gap, mostly an edge of absorption, by 0.7 eV on average, and was usually too wide.", "Coordinates of k are in the reciprocal axes of the conventional cell.", "The remaining notes are on the crystal's structure and ground state.", "r²SCAN can choose the wrong magnetic order, or give one to a crystal that really has none."], "caution": "The crystal's structure or ground state is in some doubt; see the notes after the results.", "structure": {"cell": {"a": 6.125, "b": 10.652, "c": 6.918, "beta": 106.73}, "sites": [["Na", "4g", 0, 0.1641, 0], ["Cr", "4h", 0, 0.3327, 0.5], ["As", "2c", 0, 0, 0.5], ["S", "4i", 0.2758, 0, 0.3022], ["S", "8j", 0.234, 0.1708, 0.6973]], "relaxed_in": "r²SCAN", "starting_structure": "a calculated one from the Alexandria database"}, "values": {"refractive_index_at_long_wavelengths": 2.81, "electronic_permittivity": 7.9, "refractive_index_at_589_nm": 3.3, "refractive_index_at_589_nm_by_polarisation": {"nearly perpendicular to the ab plane": 2.75, "at 3° from a": 3.55, "along b": 3.55}, "birefringence_at_long_wavelengths": 0.504, "birefringence_at_589_nm": 0.801, "abbe_number": null, "onset_of_direct_absorption_at_1_per_μm_eV": 1.88, "onset_above_band_gap_eV": 1.08, "onset_of_direct_absorption_at_10_per_μm_eV": 2.3, "direct_absorption_at_589_nm_per_μm": 7.0, "efficiency_of_an_ideal_solar_cell_0.5_μm_thick_by_direct_absorption_percent": 7.9}, "ground_state": {"method": "r²SCAN", "program": "dft", "energy_above_hull_meV_per_atom": 9, "magnetic_order": "ferromagnetic", "kind_of_order_is_decided_in_this_method": false}, "notes_on_the_results": {"notes": ["Every transition is moved up by 0.54 eV, which makes the least direct gap 1.74 eV, as in HSE06. The band gap in HSE06 is 0.80 eV, and without a phonon or the flip of a spin nothing is absorbed between the two.", "The transition across r²SCAN's least direct gap, at a point near k = (0.6, 0, −0.6), is forbidden or nearly so: its Kane energy 2|p|²/m is under 0.01 eV. The first transition at that point whose mean Kane energy is 1 eV or more lies 2.24 eV higher.", "Some polarisation reaches 1 per μm at 1.86 eV, and at 2.00 eV all of them do, a spread of 0.14 eV. The first polarisation lies along a and the last nearly perpendicular to the ab plane, 85° apart.", "Up to 9 eV, the mean ε₂, smoothed by 0.1 eV, has peaks of 3.1 at 2.4 eV, 9.0 at 3.5 eV and 11 at 5.6 eV.", "Light of 589 nm lies above the direct gap, so the index there is the real part of a complex one, which we haven't tested and which can change fast with the wavelength. The mean index doesn't rise from 656 nm to 486, where it is 3.29 and 3.18, so it has no Abbe number.", "Sunlight (AM1.5G) offers 54.7 mA/cm² above the band gap of 0.80 eV, of which a film 500 nm thick on a mirror, with no reflection at its front, absorbs 17.8 by direct transitions. With only the radiative loss of a perfect absorber with that gap, a film's efficiency would be 7.9%.", "The remaining notes are on the crystal's structure and ground state.", "The magnetic order is undecided, since the lowest states are too close to rank with confidence.", "Without a U, the gap in r²SCAN of a compound with moments on an open d shell can be several times too narrow."]}, "run_times": {"this_property": ["HSE06 single point with band energies, 2 runs (11 atoms, 36 k-points, bands at 7 k-points, spin-polarised): 30 to 46 s each on 16 vCPUs (Intel Xeon).", "PBEsol+U single point, 6 runs (11 atoms, 18 k-points, spin-polarised): 8 to 21 s each on 4 vCPUs (Intel Xeon), summing to 84 s.", "PBEsol+U search for the lowest filling of the orbitals (11 atoms, 18 k-points, spin-polarised, light settings): 9 s on 4 vCPUs (Intel Xeon).", "r²SCAN single point with independent-particle optics (11 atoms, 192 k-points, 48-point k-mesh for the optics, 104 bands, k·p interpolation between the k-points, spin-polarised): 38 s on 16 vCPUs (Intel Xeon).", "r²SCAN single point with independent-particle optics (11 atoms, 192 k-points, 1 k-point for the optics, 26 empty bands, spin-polarised): 33 s on 16 vCPUs (AMD EPYC).", "Together these used 45 vCPU-minutes."]}}